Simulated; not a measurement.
{"formula": "Zr3RuO", "space_group": "Cmcm", "property": "dilute substitutional solute", "of": {"solute": "Co"}, "method": {"name": "r²SCAN supercell, relaxed in a fixed cell and corrected for its strain", "program": "dft", "known_error": "In pure non-magnetic metals, plain r²SCAN missed 22 measured heats of solution by 0.13 eV on average and up to 0.5, 32 changes of volume by 0.6 Å³ and up to 3.8, with transition metals' the worst, and 18 bindings with a vacancy by 0.07 eV and up to 0.2, and all three heats at saturation were 0.3 to 0.7 eV too high; no compound was checked."}, "notes": ["One atom of Co took the place of one of Ru or O or Zr in a supercell of 60 atoms that repeats every 9.9 Å, and the atoms were relaxed in the fixed cell. Each of four unlike sites was calculated.", "An element's sites are numbered in the order in which the structure lists them."], "caution": "Some of these results are doubtful; see the notes after them.", "structure": {"cell": {"a": 3.296, "b": 11.431, "c": 8.915}, "sites": [["Zr", "4c", 0, 0.0573, 0.25], ["Zr", "8f", 0, 0.3645, 0.0596], ["Ru", "4c", 0, 0.7464, 0.25], ["O", "4a", 0, 0, 0]], "relaxed_in": "r²SCAN", "starting_structure": "a calculated one from the Open Quantum Materials Database"}, "values": {"replaces": "Ru", "heat_of_solution_from_its_element_eV": -0.71, "chemical_potential_of_the_replaced_atom_for_that_heat_from_its_element_eV": -1.31, "heat_of_solution_at_saturation_eV": -0.2, "change_of_volume_Å3_per_solute_atom": -3.2, "solute_moment_μB": 1.1}, "ground_state": {"method": "r²SCAN", "program": "dft", "energy_above_hull_meV_per_atom": 50, "magnetic_order": "none"}, "notes_on_the_results": {"notes": ["Its heat of solution on Ru is −0.71 eV, counted from ferromagnetic fcc Co (space group Fm-3m, lower in r²SCAN than its usual form), so dissolving it gives off heat. By these energies the host lies above a mixture of other phases, and so can't grow in equilibrium. The conditions that those would set stand in for its growth, and of them the one that favours the solute most is taken, with a chemical potential, counted from the element at 0 K, of −1.31 eV for Ru, in equilibrium with solid Zr₂O from OQMD, solid ZrRu from the Materials Project and solid Zr₃O from the Materials Project. The heat would be 1.10 eV on O, 1.90 eV on Zr2 and 1.98 eV on Zr1, in the growth that favours each. So those differences needn't be site preferences. The Co prefers the site of Ru to that of O by 1.81 eV where the host is grown poorest in Ru or O, and the site of Ru to that of O by 1.82 eV where it is poorest in Zr. At saturation the heat on Ru is −0.20 eV, with chemical potentials, counted from the elements at 0 K, of −0.49 eV for Co and −1.29 eV for Ru, in equilibrium with solid ZrRu from the Materials Project and solid ZrCo from the Materials Project. With little or no cost even then, it may dissolve far beyond the dilute limit, or form a compound that isn't listed. The host lies 50 meV per atom above its competing phases of other formulas, and is taken as level with them for the chemical potentials, which is a convention: setting them by the host and some of those phases could move a heat by many times that much. r²SCAN puts the magnetic metal Co too low in energy beside many of its compounds, so a heat that is counted from it may be some tenths of an eV too high, above all where the solute loses its moment.", "With the Co on Ru, relaxing moves the nearest atoms: 8 Zr by 0.04 Å inwards on average. The Co ends 0.03 Å off the site, and as nearest neighbours has 8 Zr at 2.67 to 3.04 Å. By the cell's stress and the host's bulk modulus, each atom of Co would shrink the crystal by 3.2 Å³, or 19% of a mean atom's volume. The Co has a moment of 1.11 μB. A real solute's may fluctuate or be screened, which this calculation can't show, and its size and heat depend on it. The cell has a net moment of 1.04 μB, along the solute's.", "On O the Co would change the volume by +11.3 Å³, has next to no moment, and has 6 Zr at 2.42 to 2.50 Å. On Zr2 it would change the volume by −3.6 Å³, ends 0.65 Å off the site, has a moment of 1.89 μB, and has 3 Ru at 2.54 to 2.91 Å, 2 Zr at 2.73 Å and 2 O at 2.96 Å. On Zr1 it would change the volume by −4.9 Å³, has a moment of 2.01 μB, and has 2 O at 2.30 to 2.78 Å and 2 Ru at 2.71 Å.", "No site between the atoms was calculated. Each cell was relaxed again after the Co had been pushed 0.3 Å off its place, so that no symmetry could hold it. That lowered the cell's energy by 0.13 eV for the lone Co on Zr1, and the results above are for that form. A lower form may still have been missed. Zero-point motion and the entropy of vibrations are left out."]}, "run_times": {"this_property": ["Choice of a supercell: 3 s on 16 vCPUs (AMD EPYC).", "r²SCAN single point (10 atoms, 864 k-points): 19 s on 4 vCPUs (AMD EPYC 9R45).", "r²SCAN single point, 12 runs: from 13 s (10 atoms, 864 k-points) to 11 min (60 atoms, 144 k-points, spin-polarised) on 16 vCPUs (AMD EPYC), summing to 33 min.", "r²SCAN relaxation in a fixed cell, 18 runs (60 atoms, 16 k-points): from 25 s (6 steps) to 3.6 min (spin-polarised, 7 steps) on 16 vCPUs, summing to 26 min.", "Together these used 16 vCPU-hours.", "Its runs, timed or not, include those on the perfect crystal, but not any shared ones behind its elements' energies and its competing phases."]}}